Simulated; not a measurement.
{"material": "amorphous Ge₁₃S₅₀Te₃₇", "nominal_atomic_percent": {"Ge": 13.0, "S": 50.0, "Te": 37.0}, "how_its_cells_were_made": "A learned potential (a NEP) cooled 6 melts of about 100 atoms (starting temperature 1200 K) at 0.7 K/ps, under 0.3 GPa, and another, PET-MAD, annealed them. VASP, in r²SCAN+rVV10 without spin, then relaxed each glass's atoms and volume at 0 K. The melts were cooled under a load, which was chosen to bring six trial glasses near their measured densities. So fast a quench leaves more disorder than a real glass has, and the composition may really crystallise or unmix.", "cell": "Number 2 of 5. One cell's values scatter about the glass's.", "atoms_in_the_cell": {"Ge": 13, "S": 50, "Te": 37}, "structure": {"method": "A learned potential's quench, last relaxed in r²SCAN+rVV10 by our DFT code.", "cubic_cell_side_angstrom": 14.54, "positions_angstrom": {"Ge": [[12.28, 4.33, 2.61], [12.85, 11.4, 9.04], [14.41, 8.49, 7.95], [3.63, 14.34, 8.57], [1.89, 6.07, 6.43], [1.59, 0.89, 10.42], [14.42, 3.89, 6.84], [14.43, 2.02, 12.57], [11.24, 7.57, 2.28], [11.8, 5.82, 8.27], [8.59, 1.22, 7.53], [13.13, 2.01, 4.26], [9.1, 5.02, 1.54]], "S": [[10.97, 4.06, 0.83], [6.36, 13.65, 2.12], [2.68, 4.68, 12.73], [8.2, 9.73, 3.49], [13.29, 11.74, 1.56], [0.95, 0.03, 12.35], [5.59, 3.19, 13.52], [11.45, 9.32, 3.65], [0.31, 2.7, 10.45], [12.76, 12.52, 10.99], [12.49, 3.7, 7.94], [7.3, 14.14, 8.4], [0.11, 1.89, 5.89], [2.62, 1.25, 1.99], [7.88, 12.55, 7.26], [13.72, 6.69, 9.02], [3.6, 6.31, 4.99], [10.95, 10.22, 8.72], [4.62, 6.04, 9.78], [11.49, 3.52, 4.54], [1.41, 14.1, 8.63], [13.99, 2.94, 2.4], [7.71, 10.12, 5.4], [1.87, 4.31, 7.83], [5.76, 1.63, 0.29], [7.91, 13.15, 3.3], [7.42, 2.27, 5.94], [13.04, 12.58, 7.14], [0.15, 10.16, 9.39], [14.48, 5.65, 5.44], [1.37, 14.42, 2.76], [11.13, 8.01, 0.13], [1.7, 7.85, 2.01], [10.86, 6.82, 6.49], [12.38, 1.69, 13.19], [7.87, 3.34, 2.3], [2.03, 8.05, 7.46], [9.43, 6.54, 3.11], [9.01, 2.66, 9.18], [10.85, 14.11, 8.73], [4.11, 0.83, 6.61], [12.45, 14.46, 4.01], [13.09, 6.4, 2.62], [10.02, 10.61, 2.95], [10.58, 0.46, 6.9], [13.27, 9.07, 6.17], [3.84, 1.19, 10.31], [7.94, 5.9, 14.37], [4.64, 12.36, 8.95], [9.09, 0.77, 13.96]], "Te": [[11.1, 0.13, 2.0], [8.69, 8.29, 14.09], [6.35, 12.29, 5.28], [2.38, 10.61, 3.49], [6.79, 2.61, 11.44], [9.21, 2.86, 12.81], [1.12, 3.7, 14.2], [8.7, 11.72, 14.11], [10.25, 6.03, 10.34], [10.74, 1.43, 10.51], [14.5, 11.15, 5.86], [6.06, 8.65, 12.49], [5.85, 11.72, 0.63], [13.83, 6.92, 12.92], [2.53, 5.85, 2.76], [12.95, 13.86, 0.17], [9.05, 13.62, 12.1], [4.01, 11.18, 6.95], [7.81, 8.21, 8.65], [6.23, 6.01, 11.53], [12.01, 10.65, 12.33], [3.15, 12.04, 12.09], [2.27, 12.19, 0.15], [14.5, 10.51, 14.46], [5.05, 5.88, 1.44], [12.11, 4.94, 12.02], [3.67, 0.44, 14.39], [2.54, 13.17, 4.59], [3.81, 8.49, 14.08], [5.43, 2.75, 7.21], [6.22, 4.52, 3.59], [5.04, 10.18, 2.99], [5.17, 8.03, 8.29], [8.57, 6.2, 6.83], [2.25, 9.33, 11.94], [9.67, 10.63, 10.76], [1.42, 6.33, 11.36]]}}, "density": {"method": "The volume that VASP's r²SCAN+rVV10 gave after the learned potential's quench.", "known_error": "It was about 4% under the measured density in 32 chalcogenide glasses and films.", "g_per_cm3": 3.93}, "thermal_conductivity": {"method": "Calculated by the harmonic theory of Allen and Feldman, in r²SCAN+rVV10 without spin, by our plane-wave PAW DFT code. That relaxed the cell's atoms again at its volume, to 0.003 eV/Å, and found its force constants by perturbation theory, at 300 eV and Γ. They were interpolated to 4×4×4 wavevectors. The long-ranged forces of the Born charges are left out in this cell, where the filled and empty levels at that k-point, which may be a defect's, lie within 0.5 eV, and the levels there are smeared by 0.05 eV. A mode's diffusivity sums its couplings to the others by the heat flux, and we gave that sum's delta function a Gaussian's standard deviation of 0.44 meV, which is four spacings of the lower half of the modes. The modes have Bose–Einstein statistics, and the structure is frozen at every temperature. Anharmonicity, the long free paths of sound waves, any electrons' heat and a film's interfaces are left out.", "known_error": "It usually reads low, and it failed its check on changes. For about 35 chalcogenide glasses and films at room temperature, it gave a median of about 0.75 of the measured value, and 0.6 to 1.15 for eight in ten. Most bulk selenides read about 0.7, as did Ge₂Sb₂Te₅, the best-measured film, while one laboratory's films and two Te-rich glasses mostly read high. It followed the changes among bulk Ge–Ga–Se glasses, but among like tellurides it did worse than assuming none. Other temperatures are unchecked, and many such glasses soften or crystallise below 600 K.", "at_300_k_w_per_m_k": 0.12, "along_x_y_and_z_at_300_k_w_per_m_k": [0.131, 0.11, 0.119], "by_temperature_w_per_m_k": {"100 K": 0.11, "150 K": 0.115, "200 K": 0.118, "250 K": 0.119, "300 K": 0.12, "400 K": 0.12, "500 K": 0.121, "600 K": 0.121}}, "notes_on_the_results": {"remarks": ["One melt gave no relaxation. The relaxation stalled."]}, "run_times": ["r²SCAN+rVV10 relaxation, perturbation theory and Allen–Feldman sums in our DFT code (100 atoms): 759 s on 16 vCPUs (AMD EPYC)."]}